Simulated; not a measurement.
{"formula": "Zr2Rh3Al9", "space_group": "C2/c", "property": "plasma frequency and Fermi velocity", "method": {"name": "r²SCAN", "program": "The DFT code and BoltzTraP2 26.3.1", "known_error": "In our tests on 28 metals, its plasma frequencies missed the measured ones by 13% in the median and were mostly too high, most of all in the magnets Fe and FeSn, at 1.7 and 2.6 times the measured."}, "notes": ["BoltzTraP2 interpolated the bands from 2646 irreducible k-points. The sums over the Fermi surface are at 300 K, without spin–orbit coupling. The plasma frequency is Drude's, unscreened. All electrons are taken to have one mean free path λ, which isn't calculated. Correlations that make electrons heavier are left out."], "caution": "Some of these results are doubtful; see the notes after them.", "values": {"plasma_frequency_eV": 0.94, "rms_fermi_velocity_1e5_m_per_s": 2.01, "resistivity_times_mean_free_path_1e-16_ohm_m2": 130, "lowest_plasma_frequency_eV": 0.9, "highest_plasma_frequency_eV": 0.99, "resistivity_times_mean_free_path_along_best_axis_1e-16_ohm_m2": 119, "resistivity_times_mean_free_path_along_worst_axis_1e-16_ohm_m2": 137}, "structure": {"cell": {"a": 12.884, "b": 7.416, "c": 10.139, "beta": 114.94}, "sites": [["Zr", "8f", 0.1695, 0.0839, 0.2498], ["Rh", "4c", 0.25, 0.25, 0], ["Rh", "8f", 0.0864, 0.2405, 0.5], ["Al", "4e", 0, 0.3641, 0.25], ["Al", "8f", 0.0583, 0.0806, 0.9241], ["Al", "8f", 0.1031, 0.4148, 0.0577], ["Al", "8f", 0.107, 0.3114, 0.7477], ["Al", "8f", 0.226, 0.4155, 0.4261]], "relaxed_in": "r²SCAN", "starting_structure": "a calculated one from the Alexandria database"}, "ground_state": {"method": "r²SCAN", "program": "dft", "energy_above_hull_meV_per_atom": 0, "magnetic_order": "none"}, "notes_on_the_results": {"notes": ["The plasma frequency is 0.99 eV at 15° from the normal to the bc plane, 0.92 along b and 0.90 at 15° from c, with a root mean square of 0.94. On their own k-mesh, these sums have 0.13 states per eV and atom at the Fermi level.", "The resistivity times λ is 119 × 10⁻¹⁶ Ω m² at 18° from the normal to the bc plane, 135 at 18° from c and 137 along b, with a harmonic mean of 130.", "In this method it has few carriers, whose number rests on a slight overlap of the bands, so these figures are only rough.", "The remaining notes are on the crystal's structure and ground state.", "The ground state's bands, in r²SCAN, touch or overlap only slightly, and that functional can close a real gap."]}, "run_times": {"this_property": ["r²SCAN single point with band energies, 13 runs (28 atoms, 108 k-points): from 12 s (bands at 58 k-points) to 92 s (bands at 661 k-points) on 16 vCPUs (AMD EPYC), summing to 11 min.", "BoltzTraP2, band interpolation and Boltzmann transport, 5 runs (28 atoms, 7 bands): from 3 s (58 irreducible k-points) to 35 s (2,646 irreducible k-points) on 4 vCPUs (AMD EPYC), summing to 51 s.", "Together these used 3.0 vCPU-hours."]}}